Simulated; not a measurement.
{"formula": "V2WMo2", "space_group": "C2/m", "property": "electric field gradients and quadrupole couplings", "method": {"name": "r²SCAN", "program": "dft", "known_error": "In our tests on 74 crystals, 83 quadrupole couplings of various elements lay typically 10% from the measured ones, and within 25% four times in five, though small ones can be far off."}, "notes": ["The gradients are for atoms at rest. Vzz is the tensor's principal value of largest size. A coupling is the size of eQVzz/h, for the isotope's tabulated quadrupole moment Q (Stone, IAEA, INDC(NDS)-0833, 2021). A site's number counts its element's sites in the structure's order.", "Spin–orbit coupling is left out, which can move the gradients at and beside W. In our tests it moved some heavy elements' by next to nothing, and Bi's in Bi₂Se₃ by over half.", "We haven't compared a gradient at W with measurement, so the known error doesn't cover it."], "caution": "Some of these results are doubtful; see the notes after them.", "structure": {"cell": {"a": 9.337, "b": 4.338, "c": 7.533, "beta": 105.72}, "sites": [["V", "4i", 0.0536, 0, 0.3524], ["V", "4i", 0.249, 0, 0.7464], ["W", "4i", 0.4484, 0, 0.1515], ["Mo", "4i", 0.1492, 0, 0.0508], ["Mo", "4i", 0.3507, 0, 0.4516]], "relaxed_in": "r²SCAN", "starting_structure": "a calculated one from the Alexandria database"}, "values": {"sites": {"V1": {"Vzz_1e21_V_per_m2": -0.52, "asymmetry": 0.81, "Vzz_axis": "along b", "isotope": "51V", "quadrupole_coupling_size_MHz": 0.649, "highest_NQR_line_MHz": 0.129}, "V2": {"Vzz_1e21_V_per_m2": 0.35, "asymmetry": 0.36, "Vzz_axis": "along its bonds to V and W", "isotope": "51V", "quadrupole_coupling_size_MHz": 0.439, "highest_NQR_line_MHz": 0.093}, "W": {"Vzz_1e21_V_per_m2": -2.13, "asymmetry": 0.9}, "Mo1": {"Vzz_1e21_V_per_m2": -0.87, "asymmetry": 0.64, "isotope": "95Mo", "quadrupole_coupling_size_MHz": 0.462, "highest_NQR_line_MHz": 0.13}, "Mo2": {"Vzz_1e21_V_per_m2": 0.91, "asymmetry": 0.8, "isotope": "95Mo", "quadrupole_coupling_size_MHz": 0.484, "highest_NQR_line_MHz": 0.132}}}, "ground_state": {"method": "r²SCAN", "program": "dft", "energy_above_hull_meV_per_atom": 3, "magnetic_order": "none"}, "notes_on_the_results": {"notes": ["At V2, a coarser mesh of k-points changes the gradient by 7%.", "By Löwdin's projections, V1's d orbitals hold 3.91 electrons, and dxy + dx²−y² − (dxz + dyz)/2 − dz² is −0.02, with z along the axis of Vzz; V2's d orbitals hold 3.89 electrons, and dxy + dx²−y² − (dxz + dyz)/2 − dz² is +0.02, with z along the axis of Vzz. These counts move charge from anions to cations, so they compare only between sites with like neighbours, and to about 0.03 electron. A positive imbalance makes Vzz more positive, but uneven p orbitals, which aren't counted, often outweigh it.", "At W, Mo1 and Mo2, a coarser mesh of k-points may change the gradient by up to a quarter, or by 0.04 × 10²¹ V/m² where it is small.", "Where the asymmetry is near 1, Vzz's sign and axis say little."]}, "run_times": {"this_property": ["r²SCAN single point with electric field gradients, 2 runs (10 atoms): 20 s (1,280 k-points) and 35 s (2,880 k-points) on 16 vCPUs (AMD EPYC).", "r²SCAN single point (10 atoms, 576 k-points): 14 s on 16 vCPUs (AMD EPYC).", "Together these used 18 vCPU-minutes."]}}